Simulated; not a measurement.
{"series": "ScBr3* + H* → ScBr2* + HBr*, on the clean faces of conductors", "what_changes": "the face", "about": "These values are gathered from the members' own records, and the series may have further members that aren't given here. A pair of members is compared in the methods that have both. The methods disagree on it if two put it in opposite orders, each by more than any stated margin, and it's otherwise too close to tell if one is within that margin. Signs are counted likewise. A percentage is null where the mean size is within the margin. Agreement between methods doesn't show that they're right.", "quantities": [{"quantity": "the reaction's energy, in eV", "methods_and_checks": ["Plane-wave PAW DFT. rev-vdW-DF2 made the structures and vibrations, from starts that learned potentials proposed, and r²SCAN+rVV10, optB88-vdW and RPBE are single points on those structures. optB88-vdW is close kin to rev-vdW-DF2, so their agreement shows little, and RPBE has no dispersion, so it binds large fragments too weakly. A star marks what is adsorbed. Each fragment is alone in its cell on a clean face, where a film that grows is crowded and rough. Energies are electronic, with no zero-point energy unless they say so. Against 9 binding energies of H, O and small molecules on Ru, Rh and Ir, derived from measurements, the mean absolute error was 0.33 eV (29% of the mean size) in rev-vdW-DF2, 0.49 (43%) in r²SCAN+rVV10, 0.33 (29%) in optB88-vdW and 0.29 (25%) in RPBE. In rev-vdW-DF2, all of them were too strong. RPBE's error is mostly that of NH₃ and two alkanes, which it binds too weakly or not at all. In rev-vdW-DF2, 7 differences between them of over 0.2 eV (0.61 on average) were 25% off, and 100% had the right sign. So rev-vdW-DF2 missed our pass mark (0.2 eV and 25%, with differences under 50% off and 85% right in sign). Trends between faces are barely tested. No measured case had a halogen, a precursor or a large ligand, or was on Mo or a compound. In all 26 whole reactions that were checked against tabulated enthalpies (of metal halides, carbonyls and RuO₄), all four methods put the way from the gaseous precursor to the film too far uphill, by a mean 1.6 to 1.9 eV a molecule (47% to 57% of the mean size). Their spread doesn't show this error, and how it's shared among the steps is unknown."], "members": [{"member": "Al₃Sc(111)", "rev-vdW-DF2": 2.55, "r²SCAN+rVV10": 2.7, "optB88-vdW": 2.63, "RPBE": 2.36}, {"member": "ScSi(010)", "rev-vdW-DF2": 3.15, "r²SCAN+rVV10": 3.24, "optB88-vdW": 3.23, "RPBE": 2.99}], "agreement": {"margin": 0.05, "all methods but RPBE": {"on_each_member's_sign": {"agree": 2, "disagree": 0}, "on_each_pair's_order": {"agree": 1, "disagree": 0}}, "all methods": {"on_each_member's_sign": {"agree": 2, "disagree": 0}, "on_each_pair's_order": {"agree": 1, "disagree": 0}}, "r²SCAN+rVV10 against rev-vdW-DF2": {"on_each_member's_sign": {"agree": 2, "disagree": 0}, "on_each_pair's_order": {"agree": 1, "disagree": 0}, "mean_difference": 0.12, "mean_absolute_difference_as_percent_of_the_mean_size": 4.2, "mean_absolute_difference_in_changes_between_members_as_percent_of_their_mean_size": 10.0}, "optB88-vdW against rev-vdW-DF2": {"on_each_member's_sign": {"agree": 2, "disagree": 0}, "on_each_pair's_order": {"agree": 1, "disagree": 0}, "mean_difference": 0.08, "mean_absolute_difference_as_percent_of_the_mean_size": 2.8, "mean_absolute_difference_in_changes_between_members_as_percent_of_their_mean_size": 0.0}, "RPBE against rev-vdW-DF2": {"on_each_member's_sign": {"agree": 2, "disagree": 0}, "on_each_pair's_order": {"agree": 1, "disagree": 0}, "mean_difference": -0.175, "mean_absolute_difference_as_percent_of_the_mean_size": 6.1, "mean_absolute_difference_in_changes_between_members_as_percent_of_their_mean_size": 5.0}}}, {"quantity": "the barrier, as the rise from the reactants to the highest of them, the top and the products, in eV", "methods_and_checks": ["Plane-wave PAW DFT. rev-vdW-DF2 made the structures and vibrations, from starts that learned potentials proposed, and r²SCAN+rVV10, optB88-vdW and RPBE are single points on those structures. optB88-vdW is close kin to rev-vdW-DF2, so their agreement shows little, and RPBE has no dispersion, so it binds large fragments too weakly. A star marks what is adsorbed. Each fragment is alone in its cell on a clean face, where a film that grows is crowded and rough. Energies are electronic, with no zero-point energy unless they say so. Against 15 barriers of small molecules on Ru, Rh, Ir and NiAl, derived from measurements (three are those of functionals that match molecular beams, one of them RPBE), the mean absolute error was 0.41 eV (46% of the mean size) in rev-vdW-DF2, 0.50 (55%) in r²SCAN+rVV10, 0.35 (39%) in optB88-vdW and 0.16 (18%) in RPBE. On average rev-vdW-DF2 put the 7 from the gas 0.56 eV (77%) too low, the 5 splittings on the surface 0.29 eV (31%) too low and the 3 recombinations 0.28 eV (22%) too high. In rev-vdW-DF2, 29 differences between them of over 0.2 eV (0.87 on average) were 58% off, and 86% had the right sign. So rev-vdW-DF2 missed our pass mark (0.2 eV and 25%, with differences under 50% off and 85% right in sign). RPBE met it. Trends between faces are barely tested. No measured case had a halogen, a precursor or a large ligand, or was on Mo or a silicide. In all 26 whole reactions that were checked against tabulated enthalpies (of metal halides, carbonyls and RuO₄), all four methods put the way from the gaseous precursor to the film too far uphill, by a mean 1.6 to 1.9 eV a molecule (47% to 57% of the mean size). Their spread doesn't show this error, and how it's shared among the steps is unknown."]}]}